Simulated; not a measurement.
{"formula": "Rb2KGdCl6", "space_group": "Fm-3m", "property": "effective masses", "method": {"name": "r²SCAN+rVV10 without spin–orbit coupling or phonons, as the bare bands' conductivity masses, averaged over each edge's carriers at 300 K", "program": "The DFT code and BoltzTraP2 26.3.1"}, "notes": ["The distance to the next band is the least at one k-point, among the states within 0.1 eV of the edge.", "A density-of-states mass is that of one band with both spins which would hold as many carriers.", "Spin–orbit coupling on its heavy atoms can change the masses markedly.", "Spin–orbit coupling splits a degenerate valence top, and in our tests on nine cubic crystals made the holes' density-of-states mass 1.8 times lighter.", "The moments are held in their order, which a real crystal may have lost at 300 K. Another order, even of nearly the same energy, can halve or double a heavy mass.", "Values are capped at 50 mₑ. A heavier mass is only rough, and the interpolation's noise can make it far too light.", "The remaining notes are on the crystal's structure and ground state.", "The gap of a halide in r²SCAN+rVV10 is typically 25 to 35% too narrow, by our tests.", "r²SCAN+rVV10 can choose the wrong magnetic order, or give one to a crystal that really has none."], "caution": "Some of these results are doubtful; see the notes after them.", "structure": {"cell": {"a": 11.081}, "sites": [["Rb", "8c", 0.25, 0.25, 0.25], ["K", "4a", 0, 0, 0], ["Gd", "4b", 0.5, 0.5, 0.5], ["Cl", "24e", 0.2619, 0, 0]], "relaxed_in": "r²SCAN+rVV10", "starting_structure": "a calculated one from the Materials Project"}, "values": {"electron_mass_mₑ": "over 50", "electron_density_of_states_mass_mₑ": 23, "effective_density_of_conduction_states_at_300_K_per_cm3": 2.8e+21, "conduction_bottom_at": "Γ", "distance_to_the_next_conduction_band_of_its_spin_eV": 0.06, "distance_to_the_conduction_bottom_of_the_other_spin_eV": 0.81, "hole_mass_mₑ": 3.0, "hole_density_of_states_mass_mₑ": 10, "effective_density_of_valence_states_at_300_K_per_cm3": 8.4e+20, "valence_top_at": "Γ", "distance_to_the_next_valence_band_of_its_spin_eV": 0.0, "distance_to_the_valence_top_of_the_other_spin_eV": 0.0}, "ground_state": {"method": "r²SCAN+rVV10", "program": "dft", "energy_above_hull_meV_per_atom": 72, "magnetic_order": "ferromagnetic", "kind_of_order_is_decided_in_this_method": false}, "notes_on_the_results": {"notes": ["Electrons, whose edge lies at Γ: 2500 mₑ in all directions. Their density-of-states mass, that of one band with both spins which would hold as many carriers as all their valleys do, is 23.4 mₑ. At the edge's own wavevector, the next band of its spin lies 0.08 eV higher. Among the states within 0.1 eV of the edge, that vertical distance falls to about 0.06 eV. The other spin's edge lies about 0.81 eV higher.", "Three bands of one spin meet at the valence top, to within 5 meV.", "HSE06 puts the conduction bottom in the other spin, so the electrons' masses may differ from these.", "The conduction bottom is probably gadolinium's empty 4f level, as it chiefly was in 161 of the 162 similar crystals with such heavy electrons whose edges we analysed. The electrons' masses then depend strongly on where that level falls, and in one repeat a second code's was nearly three times as heavy.", "The remaining notes are on the crystal's structure and ground state.", "The magnetic order is undecided, since the lowest states are too close to rank with confidence. The spins lie 7.8 Å or more apart and hardly couple, so they would be paramagnetic at all but the lowest temperatures."], "on_the_method": {"known_error": "We have no test on magnets or on bands as narrow as its electrons' and holes', whose masses depend strongly on the functional, and whose real carriers often hop as small polarons."}}, "run_times": {"this_property": ["r²SCAN+rVV10 single point with band energies, 5 runs (10 atoms, 128 k-points, spin-polarised): from 8 s (bands at 16 k-points) to 61 s (bands at 320 k-points) on 16 vCPUs (Intel Xeon), summing to 2.0 min.", "r²SCAN+rVV10 single point with band energies, 2 runs (10 atoms, 128 k-points, spin-polarised): 17 s (bands at 3 k-points) and 22 s (bands at 1 k-point) on 4 vCPUs (Intel Xeon).", "BoltzTraP2, band interpolation and Boltzmann transport (10 atoms, 23 bands, 151 irreducible k-points): 20 s on 4 vCPUs (AMD EPYC).", "Together these used 36 vCPU-minutes."]}}